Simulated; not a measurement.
{"formula": "Cu3Ga3SiSe8", "space_group": "P-4", "property": "point defect", "of": {"defect": "P on Si's site"}, "method": {"name": "r²SCAN supercell at one k-point, searched from several starting structures in PBEsol, corrected for its size, and set against HSE06's band edges", "program": "VASP 6.6.1, with our DFT code for the band edges and the permittivity, and pydefect 0.10.1 for the correction"}, "notes": ["Charges from +1 to −1 were calculated, in a supercell of 60 atoms whose images lie 11.2 Å apart. There, at one mean-value k-point, away from Γ, VASP relaxed ten defect structures with PBEsol, and then, with r²SCAN, the best at each charge that the defect held. A relaxation stops, often at its first step in the second functional, once it is predicted to gain under 4 meV more in the first or 8 meV in the second, and that gain is counted. One that runs out of steps may have up to 50 meV left. The size correction (after Kumagai and Oba) uses a static permittivity of 10.4 to 11.1 by axis.", "The remaining notes are on the crystal's structure and ground state.", "r²SCAN puts Cu's and Ag's filled d levels too high, so such a compound's gap is typically 0.6 to 1.1 eV too narrow, and can close."], "caution": "Some of these results are doubtful; see the notes after them.", "structure": {"cell": {"a": 5.612, "c": 10.688}, "sites": [["Cu", "1a", 0, 0, 0], ["Cu", "2g", 0, 0.5, 0.2611], ["Ga", "1c", 0.5, 0.5, 0], ["Ga", "2g", 0, 0.5, 0.7418], ["Si", "1b", 0, 0, 0.5], ["Se", "4h", 0.2479, 0.2488, 0.3895], ["Se", "4h", 0.247, 0.7483, 0.1297]], "relaxed_in": "r²SCAN", "starting_structure": "a calculated one from the Materials Project"}, "values": {"host_band_gap_eV": 1.98, "stable_charges": [1, 0, -1], "transition_levels": [{"charges": "+1/0", "above_valence_band_eV": 1.14, "below_conduction_band_eV": 0.84}, {"charges": "0/-1", "above_valence_band_eV": 1.25, "below_conduction_band_eV": 0.74}], "formation_energy_with_fermi_level_at_valence_band_top_eV": {"+1": -0.2, "0": 0.95, "-1": 2.19}, "formation_energy_with_fermi_level_in_mid_gap_eV": 0.8, "growth_for_these_energies": {"favours_the_defect": "most", "chemical_potentials_from_elements_at_0_K_eV": {"P": -0.34, "Si": -1.58}, "in_equilibrium_with": ["the phases into which the crystal would decompose, in its place", "solid CuGaSe₂ from the Materials Project", "solid SiSe₂ (structure by analogy)", "solid CuGaP₂Se₆ (structure by analogy)"]}, "unpaired_electrons": {"+1": 0, "0": 1, "-1": 0}, "capture_of_a_carrier": {"charge_before": 0, "captures": "hole", "zero_phonon_line_eV": 1.14, "relaxation_energy_eV": 0.42, "mean_phonon_energy_meV": 16, "huang_rhys_factor": 26.3, "classical_barrier_to_nonradiative_capture_eV": 0.3, "emission_peak_if_radiative_eV": 0.72, "emission_width_at_300_K_eV": 0.35}}, "ground_state": {"method": "r²SCAN", "program": "our DFT code", "energy_above_hull_meV_per_atom": 6, "magnetic_order": "none"}, "notes_on_the_results": {"notes": ["Aligned by the mean electrostatic potential, HSE06's valence-band top lies 0.57 eV below r²SCAN's, and its conduction-band bottom 0.20 eV above r²SCAN's, whose gap is 1.21 eV with the supercell's settings. Unless it is said below, a deep level stays put while those edges move, so its depth changes by that edge's shift.", "At a charge of +1, it has 4 Se at 2.27 Å, where Si had 4 Se at 2.30 Å. At a charge of 0, with one unpaired electron and 62% of the atoms' spin on two Se and one P, it has 4 Se at 2.32 to 2.46 Å, where Si had 4 Se at 2.30 Å. At a charge of −1, it has 4 Se at 2.36 to 2.64 Å, where Si had 4 Se at 2.30 Å, and lies 0.3 Å off the site.", "These energies put the crystal 6 meV per atom above its competing phases of other formulas, which is within the functional's error, so it is taken as level with them, which narrows the chemical potentials' range or fixes them.", "At a charge of 0 the defect can capture a hole from the valence-band top, which frees 1.14 eV. The atoms then move, by 4.0 amu^½ Å in mass-weighted distance, and give 0.42 eV to phonons, so the emission peaks at 0.72 eV. By the forces that set off that motion, the phonons' mean energy is 16 meV, and so the Huang–Rhys factor is 26. That makes the band 0.19 eV wide at half its height in the cold, and 0.35 eV at 300 K. The two states' parabolas cross 0.30 eV up, which is the classical barrier to capture without light. Any error in HSE06's gap passes into these energies. Stiff modes rule the phonons' mean energy, so the Huang–Rhys factor is a lower bound. In our tests in GaN, this method's emission peaks were 0.15 to 0.9 eV too low.", "With the Fermi level less than 0.20 eV above the valence-band top its energy is below zero, so it would form until it had pushed the Fermi level back.", "The charge 0 is stable by only 0.05 eV, which is within this method's error, so it may not be stable at all. Only the nearest neighbours are listed, so longer bonds may be left out."], "on_the_method": {"known_error": "Twenty donors' levels were 0.15 eV from measured ones on average, but the seven deeper than 0.1 eV were 0.4 off and the worst 1.4; formation energies were 0.5 eV off for Schottky and Frenkel pairs, nearly all in halides, and a like calculation of neutral oxygen vacancies was 0.8 eV off."}}, "run_times": {"this_property": ["Our DFT code, r²SCAN single point (15 atoms, 36 k-points): 15 s on 4 vCPUs (Intel Xeon).", "Our DFT code, HSE06 single point with band energies (15 atoms, 75 k-points, bands at 2 k-points): 3.5 min on 16 vCPUs (AMD EPYC).", "Our DFT code, r²SCAN single point with band energies (15 atoms, 75 k-points, bands at 4 k-points): 22 s on 4 vCPUs (Intel Xeon).", "Our DFT code, r²SCAN DFPT Γ-point phonons, permittivity and Born charges with their ground state (15 atoms, 64 k-points, 216-point k-mesh for the density and further k-points of its own for the field's response): 3.0 min on 16 vCPUs (Intel Xeon).", "pydefect, finite-size charge corrections, 11 runs: 1 to 3 s each on 4 vCPUs (AMD EPYC), summing to 23 s.", "Its runs, timed or not, include those on the perfect crystal, and any on an element, but not those behind its hull of competing phases."]}}